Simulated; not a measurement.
{"material": "amorphous Al₇₁Na₂₉ oxide", "family": "silicate glasses and oxynitrides", "design": {"base": "Al", "second": "Na", "second_percent": 29, "third": null, "third_percent": 0, "fourth": null, "fourth_percent": 0, "nitrogen": 0}, "nominal_atomic_percent": {"Al": 32.13, "Na": 13.12, "O": 54.75}, "method": "One cell of this glass, which learned potentials quenched from the melt and DFT then relaxed. One cell's values scatter about the glass's. Springs kept the hot anions from pairing. So fast a quench leaves more disorder than a real glass has, and the composition may really crystallise or unmix. VASP then calculated the cells in r²SCAN+rVV10 at one k-point, without spin. A cell counts as relaxed if no force is over 0.15 eV/Å. A learned potential proposes how the ions follow a strain or a field, and directions in which it slides are pinned. That can leave one cell's modulus a fifth too high. The moduli are Voigt's averages, an upper bound. Neighbours are counted within 1.32 times the cation's usual distance to its three nearest anions, and their means are over the cations. The mean bond length averages each kind of bond's median. The formation energy is from the elements' crystals and molecules, whose runs had their own cutoff and k-meshes, with no correction. The electrons' responses are plain r²SCAN's. The spectrum is of independent electrons on a finer mesh, with the empty bands raised by HSE06's shift. Tauc's line is fitted where α is 30,000 to 200,000 per cm, and no gap is given where it ends well below the cells' lowest transitions. The index is at 633 nm, from ε∞ in a finite field, with that spectrum's dispersion.", "check_against_measurements": {"summary": "Against measurements on dense films and bulk glasses of oxides and oxynitrides, this method's mean error, and its root-mean-square error in a change, were: density 1% low and 5% (45 cases); Young's modulus 18% low and 21% (29 cases); index 1% high and 3% (34 cases); dielectric constant κ 3% low and 37% (76 cases); Tauc gap 13% low and 23% (31 cases, and 1 with no value). Over amorphous materials of all sorts, they were 1% high and 2% for 50 bond lengths, and 1% high and 13% for 53 coordination numbers. No formation energy or thermal conductivity was compared.", "properties": {"density": {"bar": "met", "least_change_taken_as_resolved": "12%"}, "Young's modulus": {"bar": "missed, with an error in a change of 21% (23% among films), against a bar of 11% and 64% for predicting no change", "least_change_taken_as_resolved": "26%"}, "refractive index": {"bar": "missed, with an error in a change of 4.1% among films, against a bar of 3.5% and 19% for predicting no change", "least_change_taken_as_resolved": "7%"}, "dielectric constant κ": {"bar": "missed, with an error in a change of 37% (45% among films), against a bar of 15% and 90% for predicting no change", "least_change_taken_as_resolved": "57%"}, "Tauc gap": {"bar": "missed, with an error in a change of 23%, against a bar of 9% and 39% for predicting no change", "least_change_taken_as_resolved": "26%"}, "mean bond length": {"bar": "missed, with an error in a change of 2.7% among films, against a bar of 2% and 22% for predicting no change", "least_change_taken_as_resolved": "4%"}, "mean coordination number": {"bar": "missed, with an error in a change of 13% (15% among films), against a bar of 10% and 69% for predicting no change", "least_change_taken_as_resolved": "17%"}}}, "atoms_in_the_cell": {"Al": 33, "Na": 13, "O": 56}, "density_g_per_cm3": 2.751, "youngs_modulus_gpa": 98.663, "mean_coordination": 4.543, "mean_bond_length_angstrom": 1.983, "formation_energy_ev_per_atom": -2.963, "static_dielectric_constant": 7.596, "refractive_index": 1.594, "tauc_gap_ev": 5.109, "bulk_modulus_gpa": 71.168, "shear_modulus_gpa": 38.876, "electronic_dielectric_constant": 2.501, "hse06_gap_between_levels_at_gamma_ev": 4.93, "failures": [], "structure_from_the_learned_potential": {"cubic_cell_side_angstrom": 10.808, "positions_angstrom": {"Al": [[7.708, 10.078, 0.639], [4.707, 5.599, 9.16], [3.007, 4.988, 5.966], [6.788, 7.322, 9.628], [3.845, 3.168, 0.377], [7.191, 5.763, 7.168], [10.422, 9.605, 0.211], [4.437, 0.423, 8.13], [9.784, 10.535, 5.891], [4.645, 10.72, 0.539], [0.735, 8.514, 4.715], [3.799, 9.597, 5.324], [5.644, 6.978, 4.456], [3.888, 8.074, 9.98], [0.756, 3.721, 10.625], [9.732, 0.216, 8.982], [9.587, 3.491, 8.373], [0.625, 5.476, 4.687], [9.12, 3.735, 5.799], [7.76, 4.916, 0.047], [6.584, 2.051, 1.65], [1.318, 5.571, 8.113], [1.603, 0.48, 4.23], [8.853, 2.494, 0.12], [2.696, 5.845, 0.927], [3.361, 5.368, 3.259], [4.681, 3.407, 7.741], [8.024, 1.581, 4.122], [10.063, 10.773, 2.619], [5.8, 8.339, 1.501], [2.216, 10.531, 9.64], [1.614, 1.259, 1.272], [10.701, 6.58, 10.561]], "Na": [[1.432, 9.763, 7.247], [6.537, 10.048, 3.801], [6.342, 2.076, 9.671], [4.68, 2.012, 4.797], [2.128, 8.798, 1.931], [1.409, 2.206, 7.067], [6.455, 8.772, 6.873], [9.639, 8.192, 8.003], [3.55, 7.799, 7.254], [9.359, 7.338, 2.176], [10.735, 3.208, 2.983], [9.049, 6.903, 5.211], [7.538, 1.366, 6.907]], "O": [[5.123, 8.594, 4.833], [3.153, 5.631, 7.838], [10.325, 3.098, 0.813], [7.7, 1.127, 0.528], [4.259, 8.765, 0.733], [0.26, 7.016, 3.977], [8.31, 0.042, 4.969], [2.314, 8.627, 5.479], [9.391, 1.48, 3.063], [0.247, 8.062, 0.616], [3.642, 4.443, 1.645], [6.128, 7.231, 2.77], [9.092, 10.587, 7.488], [7.45, 3.534, 1.153], [1.236, 5.507, 6.349], [3.538, 3.39, 6.416], [3.521, 6.375, 10.342], [2.11, 4.622, 4.22], [0.474, 10.281, 9.457], [2.824, 6.753, 2.375], [6.484, 1.553, 3.282], [0.195, 0.218, 1.108], [4.942, 1.85, 0.885], [0.579, 0.529, 5.663], [10.264, 8.818, 5.871], [0.606, 9.88, 3.498], [5.14, 10.722, 9.675], [7.678, 7.171, 8.166], [6.307, 5.745, 10.305], [8.298, 3.747, 9.632], [3.31, 0.179, 4.423], [5.432, 1.839, 7.678], [4.48, 10.033, 6.885], [8.971, 9.62, 1.851], [0.367, 6.783, 8.889], [1.096, 5.361, 0.407], [6.889, 6.542, 5.61], [9.977, 2.668, 6.879], [5.157, 7.506, 8.884], [8.68, 4.806, 7.166], [9.964, 4.605, 4.562], [0.503, 4.082, 8.885], [1.592, 1.648, 2.936], [4.328, 3.771, 9.566], [2.75, 0.865, 8.45], [8.918, 9.92, 10.109], [5.73, 4.883, 7.74], [2.124, 2.662, 0.25], [7.023, 8.364, 0.196], [2.793, 0.104, 0.523], [6.08, 10.162, 1.589], [9.679, 1.863, 9.408], [9.084, 6.054, 0.229], [4.283, 5.772, 4.734], [7.755, 2.869, 5.23], [2.724, 8.955, 9.122]]}}, "structure_relaxed_by_dft": {"cubic_cell_side_angstrom": 10.796, "positions_angstrom": {"Al": [[7.691, 10.065, 0.63], [4.698, 5.595, 9.144], [3.005, 4.978, 5.954], [6.778, 7.315, 9.615], [3.844, 3.164, 0.373], [7.188, 5.755, 7.163], [10.396, 9.596, 0.221], [4.439, 0.423, 8.116], [9.767, 10.521, 5.888], [4.641, 10.71, 0.537], [0.734, 8.503, 4.703], [3.801, 9.585, 5.316], [5.648, 6.959, 4.451], [3.88, 8.067, 9.959], [0.756, 3.718, 10.615], [9.719, 0.214, 8.971], [9.572, 3.484, 8.369], [0.627, 5.469, 4.675], [9.107, 3.725, 5.797], [7.745, 4.917, 0.058], [6.574, 2.044, 1.652], [1.314, 5.568, 8.102], [1.608, 0.483, 4.231], [8.839, 2.496, 0.125], [2.692, 5.848, 0.926], [3.365, 5.356, 3.251], [4.677, 3.402, 7.73], [8.007, 1.578, 4.124], [10.063, 10.773, 2.61], [5.787, 8.326, 1.5], [2.21, 10.518, 9.625], [1.616, 1.264, 1.268], [10.684, 6.577, 10.554]], "Na": [[1.423, 9.747, 7.237], [6.515, 10.042, 3.802], [6.333, 2.076, 9.663], [4.688, 2.012, 4.802], [2.128, 8.797, 1.925], [1.412, 2.208, 7.068], [6.478, 8.78, 6.85], [9.629, 8.204, 8.009], [3.563, 7.785, 7.229], [9.364, 7.337, 2.193], [10.72, 3.208, 2.982], [9.059, 6.879, 5.241], [7.55, 1.372, 6.923]], "O": [[5.122, 8.572, 4.833], [3.149, 5.62, 7.832], [10.315, 3.093, 0.814], [7.686, 1.125, 0.526], [4.25, 8.76, 0.724], [0.25, 7.008, 3.969], [8.287, 0.041, 4.974], [2.31, 8.622, 5.469], [9.376, 1.483, 3.064], [0.256, 8.057, 0.615], [3.644, 4.441, 1.637], [6.127, 7.217, 2.765], [9.078, 10.559, 7.482], [7.433, 3.528, 1.156], [1.237, 5.51, 6.338], [3.528, 3.378, 6.41], [3.519, 6.37, 10.329], [2.109, 4.615, 4.212], [0.468, 10.271, 9.446], [2.823, 6.749, 2.378], [6.47, 1.545, 3.283], [0.198, 0.226, 1.098], [4.937, 1.846, 0.881], [0.577, 0.525, 5.66], [10.253, 8.807, 5.86], [0.605, 9.873, 3.492], [5.145, 10.721, 9.662], [7.675, 7.161, 8.158], [6.292, 5.739, 10.292], [8.29, 3.756, 9.628], [3.316, 0.18, 4.413], [5.437, 1.837, 7.665], [4.48, 10.019, 6.875], [8.976, 9.618, 1.832], [0.35, 6.772, 8.878], [1.094, 5.358, 0.405], [6.895, 6.53, 5.605], [9.953, 2.648, 6.877], [5.15, 7.497, 8.865], [8.675, 4.796, 7.164], [9.954, 4.594, 4.564], [0.504, 4.073, 8.873], [1.574, 1.645, 2.935], [4.332, 3.764, 9.554], [2.75, 0.861, 8.435], [8.901, 9.906, 10.091], [5.724, 4.88, 7.73], [2.125, 2.66, 0.244], [7.006, 8.362, 0.19], [2.789, 0.104, 0.518], [6.07, 10.151, 1.59], [9.646, 1.859, 9.399], [9.07, 6.055, 0.243], [4.287, 5.754, 4.73], [7.736, 2.866, 5.231], [2.72, 8.946, 9.096]]}}, "run_times": ["melt and quench on the learned potential PET-MAD-S 1.6 (with VASP's single points, to correct its pressure), 6 runs (97 to 102 atoms): 6,674 to 14,205 s each on 4 vCPUs (AMD EPYC).", "r²SCAN+rVV10 relaxation in VASP, 6 runs (97 to 102 atoms): 423 to 806 s each on 16 vCPUs (AMD EPYC).", "r²SCAN response to a field in VASP, 4 runs (97 to 102 atoms): 580 to 1,418 s each on 16 vCPUs (AMD EPYC, Intel Xeon).", "r²SCAN+rVV10 force constants in VASP, 4 runs (97 to 102 atoms): 697 to 1,181 s each on 16 vCPUs (AMD EPYC, Intel Xeon).", "r²SCAN+rVV10 elastic constants in VASP, 6 runs (97 to 102 atoms): 1,290 to 1,958 s each on 16 vCPUs (AMD EPYC, Intel Xeon).", "HSE06 levels in VASP, 4 runs (97 to 102 atoms): 115 to 152 s each on 16 vCPUs (AMD EPYC, Intel Xeon).", "r²SCAN optical spectrum in VASP, 4 runs (97 to 102 atoms): 478 to 687 s each on 16 vCPUs (AMD EPYC)."]}